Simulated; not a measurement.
{"formula": "Ag4SnF10", "space_group": "I4/m", "property": "magnetocrystalline anisotropy and orbital moments", "method": {"name": "r²SCAN with spin–orbit coupling, by second variation with a local stand-in for r²SCAN's exchange–correlation kernel in the spins' response", "program": "dft", "known_error": "On 20 ferromagnetic metals in our tests, given their measured structures and orders, it had the measured easy direction for 15 and the anisotropy constant within a factor of two for 10, but another order can reverse its sign."}, "notes": ["These values belong to the calculated collinear order, which may well not be the real one, and another order would have others.", "The finest k-mesh has 2,744 points, with 116 empty bands and a smearing of 0.1 eV.", "An element's sites are numbered as they come in the structure.", "The remaining notes are on the crystal's structure and ground state.", "Without a U, r²SCAN can turn an insulating oxide or halide with moments into a metal.", "r²SCAN can give a metal moments that are too large, or that the real one lacks, and can choose the wrong order."], "caution": "The crystal's structure or ground state is in some doubt; see the notes after the results.", "structure": {"cell": {"a": 8.589, "c": 5.395}, "sites": [["Ag", "8h", 0.1978, 0.4134, 0], ["Sn", "2a", 0, 0, 0], ["F", "4d", 0, 0.5, 0.25], ["F", "16i", 0.1147, 0.1645, 0.2258]], "relaxed_in": "r²SCAN", "starting_structure": "a calculated one from the Alexandria database"}, "values": {"anisotropy_constant_MJ_per_m3": null}, "ground_state": {"method": "r²SCAN", "program": "dft", "energy_above_hull_meV_per_atom": 69, "magnetic_order": "ferromagnetic", "kind_of_order_is_decided_in_this_method": false}, "notes_on_the_results": {"notes": ["None of the figures below is given as a value, since it is an oxide or a halide that comes out as a metal, which is often false and then spoils the anisotropy.", "Spin–orbit coupling is added to the collinear state by second variation. In r²SCAN the spin moments within atomic spheres are Ag 0.34, F1 0.18, F2 0.04 μB. The net spin moment gives μ₀M = 0.12 T.", "The easy axis comes out as c. Spins at right angles to it, along a, cost 0.227 meV per magnetic atom more, so K = 0.73 MJ/m³, to within about 0.06 from the k-points and their smearing.", "Orbital moments within atomic spheres, in second variation, with the spins along c and then along a, and positive where parallel to the atom's spin: Ag 0.073 and 0.110; F1 −0.007 and −0.013; F2 −0.001 and −0.002 μB.", "The remaining notes are on the crystal's structure and ground state.", "The magnetic order is undecided, since the lowest states are too close to rank with confidence.", "The ground state's Fermi level lies about 0.2 eV below a gap of about 1.6 eV, with 2 holes between them for every 15 atoms."]}, "run_times": {"this_property": ["r²SCAN single point with force-theorem magnetic anisotropy, 2 runs (15 atoms, 7×7×7 k-mesh, spin-polarised): 51 s and 3.2 min (14×14×14 k-mesh for the non-self-consistent bands) on 16 vCPUs (AMD EPYC).", "pymatgen, Ewald sums of magnetic dipoles: 1 s on 4 vCPUs (AMD EPYC).", "Together these used 65 vCPU-minutes."]}}